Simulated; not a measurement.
{"formula": "LuCr4Am3O12", "space_group": "Pm", "property": "magnetic ground state among collinear orders", "method": {"name": "r²SCAN+U (U = 1 eV on Cr)", "program": "dft", "known_error": "On oxides and halides with a U in our tests, it told rightly whether a magnet has a net moment or is an antiferromagnet in 158 of 184, missed measured ordered moments by 0.3 μB on average, and gave an order to 10 of 11 that really have none."}, "notes": ["The moments are spins alone, and a site's is that within a sphere whose radius is about 0.4 of its atom's shortest bond.", "A label such as Cr1 counts that element's sites, in the structure's order.", "The values with spin–orbit coupling rest on a further run, with no atom moved and the spins started along c. All the others leave it out.", "Nearly all the compounds of Am from which the hull is built are copies of like elements' compounds, so a missing competing phase is likelier than usual.", "A partly filled 5f shell has several states in r²SCAN, and a calculation can end in one that is up to 0.1 eV per atom above the lowest, with another gap and another ranking of the magnetic orders. In our tests against measurement, r²SCAN bound trivalent americium too weakly, by about 0.8 eV for each Am atom, and tetravalent by 0.4. So it can make americium divalent where it really isn't.", "The moments on americium are the spins alone, without the orbital moment. In trivalent americium, the usual kind, the orbital moment cancels the spin, so americium may really have no moment.", "The fillings of the 5f orbitals in these states weren't compared, so some of the difference between them may not be a coupling of the spins.", "r²SCAN puts the filled 5f levels of americium too high and the empty ones too low, so the real gap may be much wider than r²SCAN's, as it was by 1.5 to 2 eV in our tests of three dioxides.", "With spin–orbit coupling a gap in r²SCAN+U is usually too narrow, so it needn't be nearer the real one than the gap without."], "caution": "Some of these results are doubtful; see the notes after them.", "structure": {"cell": {"a": 5.338, "b": 7.666, "c": 5.51, "beta": 90}, "sites": [["Lu", "1a", 0.0108, 0, 0.004], ["Cr", "2c", 0.022, 0.2474, 0.5656], ["Cr", "2c", 0.5197, 0.246, 0.0681], ["Am", "1a", 0.5294, 0, 0.5172], ["Am", "1b", 0.0289, 0.5, 0.1104], ["Am", "1b", 0.5141, 0.5, 0.6136], ["O", "1a", 0.1031, 0, 0.6085], ["O", "1a", 0.4129, 0, 0.0868], ["O", "1b", 0.6008, 0.5, 0.0513], ["O", "1b", 0.9415, 0.5, 0.5415], ["O", "2c", 0.2166, 0.2887, 0.8692], ["O", "2c", 0.3311, 0.2868, 0.374], ["O", "2c", 0.7218, 0.2064, 0.7704], ["O", "2c", 0.8338, 0.1961, 0.257]], "relaxed_in": "r²SCAN+U (U = 1 eV on Cr)", "starting_structure": "a guess, made by putting other elements into another crystal's structure, with its cell estimated from like compounds, by learned potentials and a fit to DFT's volumes"}, "values": {"magnetic_order": "antiferromagnetic", "kind_of_order_is_decided_in_this_method": false, "net_moment_μB_per_formula_unit": 0.0, "site_moments_μB": {"Cr1": [2.36, -2.36], "Cr2": [2.38, -2.38], "Am1": [5.39, -5.39], "Am2": [5.37, -5.37], "Am3": [5.39, -5.39], "O1": [0.03, -0.03], "O3": [0.04, -0.04], "O4": [0.05, -0.05], "O6": [0.05, -0.05], "O7": [0.03, -0.03], "O8": [0.04, -0.04]}, "with_spin_orbit": {"sizes_of_spin_moments_μB": {"Cr": 2.37, "Am": 5.19}}, "without_it_on_the_same_k_points": {"sizes_of_spin_moments_μB": {"Cr": 2.37, "Am": 5.38}}, "list_of_orders": [{"order": "spins opposed in half of the Am1–Cr2 pairs at 3.14 Å, half of the Am3–Cr2 pairs at 3.19 Å, none of the Am2–Am3 pairs at 3.78 Å, all of the Cr1–Cr2 pairs at 3.81 Å, all at 3.84 Å, all at 3.86 Å and none of the Am3–Am3 pairs at 5.48 Å", "energy_meV_per_magnetic_atom": -40}, {"order": "spins opposed in all of the Am1–Cr2 pairs at 3.14 Å, all of the Am3–Cr2 pairs at 3.19 Å, none of the Am2–Am3 pairs at 3.78 Å, half of the Cr1–Cr2 pairs at 3.81 Å, half at 3.84 Å, half at 3.86 Å and none of the Am3–Am3 pairs at 5.48 Å", "energy_meV_per_magnetic_atom": -39}, {"order": "spins opposed in half of the Am1–Cr2 pairs at 3.14 Å, half of the Am3–Cr2 pairs at 3.19 Å, none of the Am2–Am3 pairs at 3.78 Å, half of the Cr1–Cr2 pairs at 3.81 Å, half at 3.84 Å, half at 3.86 Å and none of the Am3–Am3 pairs at 5.48 Å", "energy_meV_per_magnetic_atom": -39}, {"order": "the ground state's order (spins opposed in all of the Am1–Cr2 pairs at 3.14 Å, none of the Am3–Cr2 pairs at 3.19 Å, all of the Am2–Am3 pairs at 3.78 Å, none of the Cr1–Cr2 pairs at 3.81 Å, half at 3.84 Å, all at 3.86 Å and all of the Am3–Am3 pairs at 5.48 Å)", "energy_meV_per_magnetic_atom": -39}, {"order": "Am opposed to Cr (spins opposed in all of the Am1–Cr2 pairs at 3.14 Å, all of the Am3–Cr2 pairs at 3.19 Å, none of the Am2–Am3 pairs at 3.78 Å, none of the Cr1–Cr2 pairs at 3.81 Å, none at 3.84 Å, none at 3.86 Å and none of the Am3–Am3 pairs at 5.48 Å)", "energy_meV_per_magnetic_atom": -37}, {"order": "parallel spins", "energy_meV_per_magnetic_atom": 0}]}, "ground_state": {"method": "r²SCAN+U", "program": "dft", "energy_above_hull_meV_per_atom": 13}, "notes_on_the_results": {"notes": ["By their coarse meshes of k-points, the list's energies can be several meV off.", "The magnetic order is undecided, since the lowest states are too close to rank with confidence. One of them has a net moment of 18.0 μB per formula unit, and the values are for another. Spins are opposed in all of the Am1–Cr2 pairs at 3.11 Å and in all of the Am2–Cr1 pairs at 3.17 Å. The pairs that O bridges at over 140° are Cr–O–Cr at 3.77 to 3.90 Å (145 to 154°), 1/3 opposed; and Am–O–Am at 5.18 Å (154 to 158°) and 5.34 Å (166°), all parallel.", "This is the lowest state found from 54 collinear starts. The list's distances and energies, per Cr or Am atom, are from rougher runs with fewer k-points, on the structure relaxed from parallel spins. With the two compared states relaxed and with the full k-points, this state lies 42 meV per Cr or Am atom below parallel spins. The order that is lowest in the list has no final run to set against this one, so the pattern of the opposed spins is in doubt. The list leaves out further states, from −38 up.", "The electrons with a U may settle in several states, and this is the lowest that a search found in this cell.", "The ground state's band edges weren't searched for again with spin–orbit coupling, so its gap with that may be too wide."]}}